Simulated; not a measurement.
{"material": "amorphous Ge₀.₈Si₀.₂O₂ on Si", "family": "amorphous insulators on silicon, germanium and other cubic channels", "design": {"channel": "Si", "host": "Ge", "guest": "Si", "share": 0.2, "nitrogen": 0}, "what": "one periodic stack of amorphous Ge₀.₈Si₀.₂O₂ and Si(001), with two interfaces", "formula": "Ge32O96Si96", "method": "A stack is periodic, with two abrupt interfaces on Si(001), and has no native oxide, interlayer, hydrogen or fixed charge. The insulator has just enough extra anions to take the electrons of the faces' cut bonds. The insulator was melted and quenched between the faces by the learned potential PET-MAD, with every mass set to 25 u, under restraints that keep the channel whole, its back bonds free of anions, the anions apart and the film unpolarised. Then r²SCAN relaxed it for up to about eight steps at one k-point, with the channel's inner planes held, and lined up the two sides by the potentials at their atoms. The insulator's edges are medians over 6 cells of the glass alone, which PET-MAD quenched and r²SCAN relaxed. They are from PBE0 with 1/ε∞ of exact exchange, in one snapshot of PET-MAD's zero-point and 300 K vibrations. The channel's edges are HSE06's at r²SCAN's lattice, with the valence edge raised as spin–orbit coupling raises r²SCAN's. The code is our DFT code, but for the channel's lattice and spin–orbit shift and the glass's ε∞, which are VASP's.", "check_against_measurements": {"summary": "This method failed its check, against internal photoemission from one group on 12 channels and photoemission from seven groups on silicon. Between channels, a change in the insulator's conduction edge over the channel's valence edge was 0.68 eV off (root mean square), where 0.5 was allowed and predicting no change gives 0.70. A change of insulator was 0.69 eV off for electrons, against 0.64, and 0.87 for holes, against 0.92. Without silica, both were about twice as far off as predicting no change. Against internal photoemission, the conduction edges of insulators other than silica lay 0.5 eV too low on silicon, on average, and 0.5 eV too high on germanium. Barriers for holes were 0.7 eV too high on average, and Al₂O₃'s and HfO₂'s on silicon 0.9 to 2.3 eV too high. Nine of the alloy channels weren't compared, SiGe among them. The channel's gap, which the barrier for electrons subtracts, is unchecked, as are the density, the permittivity and the bonds.", "properties": {}}, "caveats": ["The potential feels no long-range field, and it sets where the ions near the interface end up, and so the interface's dipole. Melting eight pairs again in r²SCAN moved their mean barriers by up to 0.7 eV, and the standard errors leave that out.", "A stack has a gap if r²SCAN gives it over 0.3 eV at its one k-point. The others are averaged in, and the mean is unsound if they are the majority.", "By our own rule, a cell is partly crystallised if its cations' strongest Bragg peak is over half a perfect crystal's. Glassy ones have 0.15 to 0.4 of it, and some lie between.", "The hybrid's gaps of these glasses can miss those of real films by about 2 eV either way. Silica's is 9.9 eV against a measured 8.9 (Afanas'ev and Stesmans, 2000)."], "this_stack": {"electron_barrier_ev": null, "hole_barrier_ev": null, "r2scan_gap_at_one_k_point_ev": 0.076}, "mean_of_all_stacks": {"electron_barrier_ev": null, "hole_barrier_ev": null, "percent_with_a_gap": 40.0}, "partly_crystallised": false, "strongest_bragg_peak_of_the_cations": 0.197, "mean_atom_of_the_channel_faces": {"bonds_to_insulator_anions": 2.125, "bonds_to_insulator_cations": 0.0, "bonds_along_the_face": 0.0, "share_with_under_four_bonds": 0.0}, "largest_force_left_ev_angstrom": 0.296, "quench_ps": 13.8, "structure_from_learned_potential": {"lattice_angstrom": [[10.88, 0.0, 0.0], [0.0, 10.88, 0.0], [0.0, 0.0, 33.314]], "sites_fractional": [["Si", 0.0654, 0.9985, 0.4289], ["Si", 0.2084, 0.2285, 0.4119], ["Si", 0.0204, 0.5344, 0.4078], ["Si", 0.2364, 0.7302, 0.4055], ["Si", 0.5221, 0.0272, 0.4117], ["Si", 0.74, 0.2259, 0.4114], ["Si", 0.5323, 0.5153, 0.4081], ["Si", 0.7228, 0.7364, 0.4057], ["Si", 0.1229, 0.381, 0.3696], ["Si", 0.3699, 0.1299, 0.3719], ["Si", 0.1209, 0.8786, 0.3697], ["Si", 0.3792, 0.6169, 0.3675], ["Si", 0.6347, 0.3689, 0.3674], ["Si", 0.8582, 0.1377, 0.3612], ["Si", 0.6156, 0.8806, 0.3673], ["Si", 0.8742, 0.633, 0.3669], ["Si", 0.002, 0.2548, 0.3269], ["Si", 0.2512, 0.0009, 0.3287], ["Si", 0.9997, 0.7559, 0.3268], ["Si", 0.2511, 0.4968, 0.3269], ["Si", 0.4969, 0.2503, 0.3283], ["Si", 0.7471, 0.9945, 0.3257], ["Si", 0.4963, 0.7499, 0.3267], ["Si", 0.7538, 0.5, 0.3267], ["Si", 0.125, 0.125, 0.2858], ["Si", 0.375, 0.375, 0.2858], ["Si", 0.125, 0.625, 0.2858], ["Si", 0.375, 0.875, 0.2858], ["Si", 0.625, 0.125, 0.2858], ["Si", 0.875, 0.375, 0.2858], ["Si", 0.625, 0.625, 0.2858], ["Si", 0.875, 0.875, 0.2858], ["Si", 0.0, 0.0, 0.2449], ["Si", 0.25, 0.25, 0.2449], ["Si", 0.0, 0.5, 0.2449], ["Si", 0.25, 0.75, 0.2449], ["Si", 0.5, 0.0, 0.2449], ["Si", 0.75, 0.25, 0.2449], ["Si", 0.5, 0.5, 0.2449], ["Si", 0.75, 0.75, 0.2449], ["Si", 0.125, 0.375, 0.2041], ["Si", 0.375, 0.125, 0.2041], ["Si", 0.125, 0.875, 0.2041], ["Si", 0.375, 0.625, 0.2041], ["Si", 0.625, 0.375, 0.2041], ["Si", 0.875, 0.125, 0.2041], ["Si", 0.625, 0.875, 0.2041], ["Si", 0.875, 0.625, 0.2041], ["Si", 0.0, 0.25, 0.1633], ["Si", 0.25, 0.0, 0.1633], ["Si", 0.0, 0.75, 0.1633], ["Si", 0.25, 0.5, 0.1633], ["Si", 0.5, 0.25, 0.1633], ["Si", 0.75, 0.0, 0.1633], ["Si", 0.5, 0.75, 0.1633], ["Si", 0.75, 0.5, 0.1633], ["Si", 0.125, 0.125, 0.1225], ["Si", 0.375, 0.375, 0.1225], ["Si", 0.125, 0.625, 0.1225], ["Si", 0.375, 0.875, 0.1225], ["Si", 0.625, 0.125, 0.1225], ["Si", 0.875, 0.375, 0.1225], ["Si", 0.625, 0.625, 0.1225], ["Si", 0.875, 0.875, 0.1225], ["Si", 0.0036, 0.0009, 0.0836], ["Si", 0.2469, 0.2523, 0.0801], ["Si", 0.0016, 0.5018, 0.0796], ["Si", 0.2483, 0.7525, 0.0807], ["Si", 0.5016, 0.0038, 0.0821], ["Si", 0.7482, 0.249, 0.0836], ["Si", 0.4984, 0.5072, 0.0814], ["Si", 0.7495, 0.7457, 0.0794], ["Si", 0.1249, 0.3788, 0.0368], ["Si", 0.3831, 0.1332, 0.0408], ["Si", 0.134, 0.8925, 0.041], ["Si", 0.3778, 0.6351, 0.0389], ["Si", 0.6219, 0.3729, 0.0454], ["Si", 0.8746, 0.1214, 0.0453], ["Si", 0.6277, 0.8824, 0.0412], ["Si", 0.8812, 0.6263, 0.0358], ["Si", 0.9624, 0.267, 0.0044], ["Si", 0.2747, 0.0024, 0.9971], ["Si", 0.9938, 0.7838, 0.0027], ["Si", 0.2856, 0.4817, 0.9992], ["Si", 0.4937, 0.2749, 0.0007], ["Si", 0.781, 0.9803, 0.0018], ["Si", 0.4783, 0.7927, 0.0004], ["Si", 0.8173, 0.494, 0.9805], ["O", 0.1548, 0.2899, 0.7201], ["O", 0.0999, 0.5746, 0.9005], ["O", 0.3482, 0.6437, 0.5647], ["Ge", 0.3476, 0.6696, 0.6159], ["Ge", 0.1364, 0.1887, 0.7596], ["O", 0.5572, 0.7497, 0.9619], ["O", 0.7553, 0.9015, 0.8661], ["O", 0.7368, 0.6265, 0.5786], ["O", 0.7573, 0.4964, 0.8744], ["O", 0.5084, 0.2685, 0.7701], ["O", 0.0846, 0.1393, 0.4121], ["Ge", 0.3, 0.219, 0.5058], ["O", 0.7643, 0.807, 0.4457], ["O", 0.6284, 0.6263, 0.4187], ["Si", 0.8573, 0.6776, 0.6024], ["Ge", 0.8957, 0.1692, 0.6293], ["Si", 0.6135, 0.9536, 0.8635], ["O", 0.1875, 0.6577, 0.6265], ["Si", 0.7981, 0.905, 0.6575], ["O", 0.1715, 0.9794, 0.4615], ["O", 0.7758, 0.7114, 0.9183], ["O", 0.3121, 0.7996, 0.439], ["O", 0.8949, 0.1181, 0.8259], ["O", 0.9286, 0.9843, 0.4483], ["Si", 0.2865, 0.6798, 0.5224], ["O", 0.99, 0.3121, 0.5072], ["Ge", 0.0884, 0.5305, 0.6222], ["O", 0.871, 0.8799, 0.7004], ["O", 0.3557, 0.446, 0.796], ["O", 0.1411, 0.6489, 0.5208], ["Si", 0.2034, 0.4719, 0.914], ["O", 0.9531, 0.7416, 0.5712], ["O", 0.4691, 0.9642, 0.4514], ["O", 0.3451, 0.5826, 0.4904], ["Si", 0.8545, 0.8822, 0.4762], ["Ge", 0.8831, 0.7844, 0.742], ["O", 0.1759, 0.3319, 0.9277], ["Ge", 0.6339, 0.6456, 0.9309], ["O", 0.9349, 0.5756, 0.6278], ["O", 0.1258, 0.5481, 0.8137], ["O", 0.0121, 0.0894, 0.7504], ["Ge", 0.5722, 0.5984, 0.666], ["O", 0.0908, 0.1235, 0.8841], ["O", 0.5407, 0.5517, 0.7511], ["Ge", 0.0142, 0.2073, 0.8457], ["O", 0.221, 0.0767, 0.9573], ["O", 0.4134, 0.329, 0.5172], ["Si", 0.1327, 0.291, 0.6714], ["O", 0.1115, 0.256, 0.8072], ["O", 0.3875, 0.3747, 0.9906], ["O", 0.5647, 0.5482, 0.5288], ["O", 0.6347, 0.411, 0.815], ["O", 0.2735, 0.7712, 0.9085], ["O", 0.886, 0.8799, 0.9879], ["O", 0.8329, 0.28, 0.4433], ["Ge", 0.4087, 0.7316, 0.8808], ["O", 0.7674, 0.6734, 0.7379], ["O", 0.2491, 0.2646, 0.4568], ["O", 0.0052, 0.6879, 0.7575], ["Ge", 0.6238, 0.8715, 0.5332], ["Ge", 0.0547, 0.3026, 0.5551], ["O", 0.2947, 0.4653, 0.8758], ["Ge", 0.6336, 0.6763, 0.7664], ["O", 0.4223, 0.0472, 0.6385], ["Ge", 0.4007, 0.2039, 0.646], ["O", 0.7405, 0.0665, 0.7555], ["O", 0.3526, 0.6825, 0.834], ["O", 0.281, 0.1202, 0.7619], ["Ge", 0.2775, 0.5392, 0.8292], ["O", 0.6735, 0.6466, 0.817], ["Ge", 0.5288, 0.9335, 0.626], ["O", 0.0052, 0.218, 0.6641], ["O", 0.8879, 0.5447, 0.5218], ["O", 0.9607, 0.7861, 0.4886], ["O", 0.6074, 0.9523, 0.5803], ["O", 0.1929, 0.2287, 0.5447], ["O", 0.241, 0.2316, 0.6432], ["O", 0.0923, 0.4446, 0.5773], ["Ge", 0.8772, 0.3936, 0.4816], ["O", 0.497, 0.0345, 0.7361], ["O", 0.5862, 0.0045, 0.8191], ["O", 0.6783, 0.5214, 0.9626], ["Ge", 0.8478, 0.3902, 0.9], ["Si", 0.7368, 0.513, 0.8264], ["Ge", 0.6078, 0.9798, 0.7681], ["Ge", 0.8585, 0.7859, 0.8798], ["O", 0.0043, 0.831, 0.899], ["O", 0.5447, 0.2201, 0.9587], ["O", 0.3195, 0.8245, 0.5158], ["O", 0.9681, 0.3437, 0.8694], ["O", 0.9133, 0.6942, 0.8413], ["O", 0.427, 0.2522, 0.6954], ["O", 0.9559, 0.2071, 0.5823], ["Ge", 0.6524, 0.3402, 0.6223], ["O", 0.4949, 0.4402, 0.4476], ["O", 0.7344, 0.0437, 0.9606], ["O", 0.1218, 0.4361, 0.6623], ["O", 0.9528, 0.4932, 0.448], ["O", 0.655, 0.4588, 0.657], ["O", 0.8812, 0.8845, 0.7839], ["Ge", 0.7166, 0.5024, 0.543], ["O", 0.764, 0.261, 0.9133], ["O", 0.5017, 0.2828, 0.6147], ["O", 0.8766, 0.0109, 0.635], ["O", 0.6322, 0.1267, 0.4234], ["Ge", 0.662, 0.1524, 0.931], ["Ge", 0.9859, 0.6741, 0.525], ["Ge", 0.1247, 0.1803, 0.9317], ["O", 0.4314, 0.8041, 0.6273], ["O", 0.5071, 0.8563, 0.8766], ["Ge", 0.459, 0.4719, 0.4985], ["O", 0.5119, 0.6143, 0.8978], ["O", 0.8054, 0.7787, 0.6327], ["O", 0.5764, 0.8226, 0.7613], ["Ge", 0.4193, 0.1726, 0.7402], ["O", 0.8378, 0.3563, 0.0001], ["O", 0.7491, 0.2231, 0.6404], ["Ge", 0.9822, 0.608, 0.803], ["Ge", 0.3228, 0.9304, 0.476], ["O", 0.7716, 0.9352, 0.5123], ["O", 0.4299, 0.5551, 0.6402], ["O", 0.8656, 0.4937, 0.8012], ["Ge", 0.8834, 0.0449, 0.7785], ["O", 0.0819, 0.727, 0.9679], ["O", 0.13, 0.6311, 0.4195], ["O", 0.6505, 0.9329, 0.6621], ["O", 0.3748, 0.8941, 0.9852], ["O", 0.2598, 0.5354, 0.9543], ["Ge", 0.5093, 0.4224, 0.7824], ["O", 0.3503, 0.0685, 0.5065], ["O", 0.5961, 0.0731, 0.8922], ["Ge", 0.1179, 0.7281, 0.9167], ["O", 0.7175, 0.3759, 0.5761], ["O", 0.994, 0.199, 0.9615], ["O", 0.9045, 0.4768, 0.9405], ["O", 0.7269, 0.4107, 0.4976]]}, "structure_after_r2scan": {"lattice_angstrom": [[10.88, 0.0, 0.0], [0.0, 10.88, 0.0], [0.0, 0.0, 33.314]], "sites_fractional": [["Si", 0.0664, 0.997, 0.4285], ["Si", 0.2015, 0.227, 0.4077], ["Si", 0.0178, 0.524, 0.4051], ["Si", 0.2272, 0.7231, 0.4063], ["Si", 0.5229, 0.0208, 0.4083], ["Si", 0.7322, 0.2268, 0.4158], ["Si", 0.526, 0.5186, 0.4095], ["Si", 0.7205, 0.7356, 0.4055], ["Si", 0.1232, 0.3805, 0.3654], ["Si", 0.3671, 0.1269, 0.3713], ["Si", 0.1175, 0.8753, 0.3695], ["Si", 0.3773, 0.6198, 0.3678], ["Si", 0.6298, 0.3687, 0.369], ["Si", 0.8629, 0.1399, 0.3662], ["Si", 0.6209, 0.8802, 0.3649], ["Si", 0.8708, 0.63, 0.3672], ["Si", 0.9989, 0.2527, 0.3263], ["Si", 0.2489, 0.998, 0.3286], ["Si", 0.9968, 0.7527, 0.3269], ["Si", 0.2535, 0.4995, 0.3258], ["Si", 0.4957, 0.2492, 0.3285], ["Si", 0.7528, 0.0, 0.3262], ["Si", 0.4969, 0.7498, 0.3263], ["Si", 0.7505, 0.4978, 0.3272], ["Si", 0.125, 0.125, 0.2858], ["Si", 0.375, 0.375, 0.2858], ["Si", 0.125, 0.625, 0.2858], ["Si", 0.375, 0.875, 0.2858], ["Si", 0.625, 0.125, 0.2858], ["Si", 0.875, 0.375, 0.2858], ["Si", 0.625, 0.625, 0.2858], ["Si", 0.875, 0.875, 0.2858], ["Si", 0.0, 0.0, 0.2449], ["Si", 0.25, 0.25, 0.2449], ["Si", 0.0, 0.5, 0.2449], ["Si", 0.25, 0.75, 0.2449], ["Si", 0.5, 0.0, 0.2449], ["Si", 0.75, 0.25, 0.2449], ["Si", 0.5, 0.5, 0.2449], ["Si", 0.75, 0.75, 0.2449], ["Si", 0.125, 0.375, 0.2041], ["Si", 0.375, 0.125, 0.2041], ["Si", 0.125, 0.875, 0.2041], ["Si", 0.375, 0.625, 0.2041], ["Si", 0.625, 0.375, 0.2041], ["Si", 0.875, 0.125, 0.2041], ["Si", 0.625, 0.875, 0.2041], ["Si", 0.875, 0.625, 0.2041], ["Si", 0.0, 0.25, 0.1633], ["Si", 0.25, 0.0, 0.1633], ["Si", 0.0, 0.75, 0.1633], ["Si", 0.25, 0.5, 0.1633], ["Si", 0.5, 0.25, 0.1633], ["Si", 0.75, 0.0, 0.1633], ["Si", 0.5, 0.75, 0.1633], ["Si", 0.75, 0.5, 0.1633], ["Si", 0.125, 0.125, 0.1225], ["Si", 0.375, 0.375, 0.1225], ["Si", 0.125, 0.625, 0.1225], ["Si", 0.375, 0.875, 0.1225], ["Si", 0.625, 0.125, 0.1225], ["Si", 0.875, 0.375, 0.1225], ["Si", 0.625, 0.625, 0.1225], ["Si", 0.875, 0.875, 0.1225], ["Si", 0.0064, 0.9972, 0.084], ["Si", 0.2464, 0.251, 0.0803], ["Si", 0.0016, 0.4996, 0.0792], ["Si", 0.2507, 0.7493, 0.081], ["Si", 0.5029, 0.0012, 0.0823], ["Si", 0.7523, 0.2447, 0.0841], ["Si", 0.5001, 0.5062, 0.081], ["Si", 0.7501, 0.7428, 0.0792], ["Si", 0.1219, 0.3732, 0.0363], ["Si", 0.3788, 0.1265, 0.0419], ["Si", 0.1323, 0.884, 0.0414], ["Si", 0.3764, 0.6296, 0.0381], ["Si", 0.6159, 0.359, 0.0471], ["Si", 0.874, 0.1135, 0.0461], ["Si", 0.6257, 0.8768, 0.0412], ["Si", 0.8793, 0.62, 0.0349], ["Si", 0.9569, 0.2598, 0.0049], ["Si", 0.2711, 0.994, 0.999], ["Si", 0.9928, 0.7762, 0.0029], ["Si", 0.2831, 0.4743, 0.9995], ["Si", 0.4877, 0.2646, 0.001], ["Si", 0.7808, 0.9723, 0.003], ["Si", 0.4765, 0.7872, 0.0003], ["Si", 0.8112, 0.4854, 0.9804], ["O", 0.1381, 0.2356, 0.7168], ["O", 0.0937, 0.5597, 0.9014], ["O", 0.3749, 0.6883, 0.5683], ["Ge", 0.3741, 0.6241, 0.6153], ["Ge", 0.1372, 0.1543, 0.761], ["O", 0.553, 0.7474, 0.9607], ["O", 0.7446, 0.877, 0.8641], ["O", 0.7335, 0.5525, 0.5871], ["O", 0.7425, 0.4712, 0.8751], ["O", 0.5108, 0.271, 0.7575], ["O", 0.0774, 0.137, 0.4094], ["Ge", 0.2907, 0.2084, 0.498], ["O", 0.767, 0.8078, 0.4446], ["O", 0.6237, 0.6285, 0.4197], ["Si", 0.8591, 0.6262, 0.5999], ["Ge", 0.891, 0.1058, 0.6234], ["Si", 0.605, 0.9352, 0.8632], ["O", 0.219, 0.5853, 0.625], ["Si", 0.8098, 0.8479, 0.657], ["O", 0.182, 0.9907, 0.4581], ["O", 0.767, 0.6917, 0.9179], ["O", 0.2896, 0.7861, 0.4436], ["O", 0.8976, 0.0835, 0.8291], ["O", 0.9351, 0.9792, 0.4512], ["Si", 0.2926, 0.7083, 0.5285], ["O", 0.9519, 0.2763, 0.5104], ["Ge", 0.1102, 0.47, 0.6162], ["O", 0.8859, 0.8386, 0.7001], ["O", 0.3435, 0.4145, 0.7968], ["O", 0.1483, 0.7042, 0.5396], ["Si", 0.197, 0.4584, 0.9156], ["O", 0.9053, 0.7116, 0.5634], ["O", 0.4727, 0.93, 0.4426], ["O", 0.319, 0.5932, 0.4979], ["Si", 0.8613, 0.871, 0.4765], ["Ge", 0.8794, 0.7507, 0.7431], ["O", 0.1666, 0.3223, 0.9322], ["Ge", 0.6234, 0.6331, 0.9318], ["O", 0.9632, 0.5328, 0.616], ["O", 0.1138, 0.5119, 0.8153], ["O", 0.0277, 0.0362, 0.7568], ["Ge", 0.5969, 0.5138, 0.6578], ["O", 0.0935, 0.1116, 0.8857], ["O", 0.5202, 0.5479, 0.7538], ["Ge", 0.0108, 0.185, 0.8466], ["O", 0.2147, 0.0679, 0.9597], ["O", 0.3743, 0.3325, 0.5175], ["Si", 0.115, 0.2288, 0.6682], ["O", 0.1016, 0.2325, 0.8062], ["O", 0.3864, 0.3685, 0.9902], ["O", 0.5329, 0.523, 0.5347], ["O", 0.6152, 0.3927, 0.8155], ["O", 0.2639, 0.7599, 0.9057], ["O", 0.8852, 0.8727, 0.9883], ["O", 0.788, 0.2878, 0.4542], ["Ge", 0.3984, 0.7126, 0.8792], ["O", 0.7518, 0.6539, 0.7382], ["O", 0.2363, 0.2737, 0.4521], ["O", 0.9952, 0.6484, 0.7587], ["Ge", 0.6355, 0.8375, 0.5331], ["Ge", 0.0512, 0.2522, 0.5503], ["O", 0.2848, 0.4406, 0.877], ["Ge", 0.6232, 0.663, 0.7688], ["O", 0.421, 0.9792, 0.6438], ["Ge", 0.38, 0.1338, 0.6436], ["O", 0.7505, 0.0397, 0.7575], ["O", 0.3419, 0.6528, 0.8337], ["O", 0.2906, 0.1104, 0.7663], ["Ge", 0.2664, 0.5097, 0.8299], ["O", 0.6675, 0.6263, 0.8186], ["Ge", 0.537, 0.873, 0.6312], ["O", 0.9802, 0.1671, 0.6625], ["O", 0.9806, 0.5134, 0.5155], ["O", 0.9669, 0.7689, 0.4847], ["O", 0.6083, 0.8914, 0.5843], ["O", 0.174, 0.1679, 0.5311], ["O", 0.2184, 0.1526, 0.6417], ["O", 0.1254, 0.3772, 0.5738], ["Ge", 0.8864, 0.402, 0.4858], ["O", 0.5067, 0.0236, 0.7365], ["O", 0.5862, 0.0044, 0.8208], ["O", 0.6689, 0.5121, 0.9648], ["Ge", 0.8391, 0.3693, 0.9], ["Si", 0.7222, 0.4889, 0.8272], ["Ge", 0.6106, 0.9675, 0.7706], ["Ge", 0.8488, 0.7627, 0.8785], ["O", 0.993, 0.8136, 0.8973], ["O", 0.5401, 0.2083, 0.9594], ["O", 0.3378, 0.8447, 0.5156], ["O", 0.9603, 0.3214, 0.8698], ["O", 0.9086, 0.661, 0.8436], ["O", 0.4039, 0.2089, 0.6893], ["O", 0.9683, 0.1497, 0.5803], ["Ge", 0.6296, 0.2563, 0.6131], ["O", 0.4763, 0.4542, 0.45], ["O", 0.7349, 0.0354, 0.9619], ["O", 0.1164, 0.3732, 0.6574], ["O", 0.9499, 0.4514, 0.4398], ["O", 0.6517, 0.3602, 0.6519], ["O", 0.8765, 0.8481, 0.7858], ["Ge", 0.6748, 0.4613, 0.5476], ["O", 0.7542, 0.239, 0.911], ["O", 0.4764, 0.2036, 0.6084], ["O", 0.886, 0.947, 0.6308], ["O", 0.6252, 0.1225, 0.4234], ["Ge", 0.6539, 0.1346, 0.9317], ["Ge", 0.0012, 0.6671, 0.5236], ["Ge", 0.118, 0.1698, 0.9337], ["O", 0.454, 0.7381, 0.6432], ["O", 0.4956, 0.8359, 0.8705], ["Ge", 0.4244, 0.4737, 0.4999], ["O", 0.5005, 0.5993, 0.8994], ["O", 0.8176, 0.714, 0.6364], ["O", 0.5706, 0.8115, 0.768], ["Ge", 0.4188, 0.1558, 0.7376], ["O", 0.8308, 0.3483, 0.001], ["O", 0.7341, 0.1386, 0.6242], ["Ge", 0.9707, 0.5729, 0.8045], ["Ge", 0.331, 0.9294, 0.471], ["O", 0.7809, 0.9129, 0.5148], ["O", 0.4658, 0.4955, 0.6239], ["O", 0.8502, 0.4637, 0.8023], ["Ge", 0.8896, 0.0083, 0.782], ["O", 0.0801, 0.723, 0.9671], ["O", 0.1237, 0.6208, 0.4198], ["O", 0.6646, 0.879, 0.6647], ["O", 0.3724, 0.8886, 0.9855], ["O", 0.2571, 0.5274, 0.9544], ["Ge", 0.4961, 0.4103, 0.7809], ["O", 0.3801, 0.0805, 0.4903], ["O", 0.5851, 0.042, 0.8966], ["Ge", 0.1097, 0.7152, 0.9156], ["O", 0.6699, 0.3112, 0.5654], ["O", 0.9837, 0.1896, 0.9619], ["O", 0.894, 0.4606, 0.9398], ["O", 0.7485, 0.4725, 0.5017]]}, "definitions": "The barrier for holes is the channel's valence edge less the insulator's, and that for electrons is the insulator's conduction edge less the channel's. By our own rule, the glass's valence edge passes over one filled level for every 20 anions, which in oxides usually puts it 0.2 to 0.7 eV under the highest, and with nitrogen can put it further. Its conduction edge passes over up to as many empty levels that are spread over fewer than ten atoms.", "notes_on_the_results": {"why_null": "Most of this design's stacks have no gap, so charge can cross their interfaces and pin the line-up. The mean barriers are left null, as are those of each stack with no gap."}, "run_times": ["r²SCAN and HSE06 on the channel's crystal in our DFT code (8 atoms): 26 s on 16 vCPUs (Intel Xeon).", "melt, quench and vibrations of the glass with PET-MAD, 6 runs (120 atoms): 2,340 to 3,196 s each on 4 vCPUs (AMD EPYC).", "r²SCAN relaxation of the glass in our DFT code, 6 runs (120 atoms): 107 to 389 s each on 16 vCPUs (AMD EPYC, Intel Xeon).", "levels of the glass in our DFT code, once with HSE06 and twice with dielectric-dependent PBE0, 6 runs (120 atoms): 426 to 855 s each on 16 vCPUs (AMD EPYC, Intel Xeon).", "melt and quench of the insulator on the channel with PET-MAD, 10 runs (224 atoms): 963 to 1,662 s each on 16 vCPUs (AMD EPYC, Intel Xeon).", "r²SCAN relaxation of the stack in our DFT code, 10 runs (224 atoms): 125 to 294 s each on 16 vCPUs (AMD EPYC, Intel Xeon)."]}